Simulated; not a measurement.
{"formula": "Ta2Nb5Ru", "space_group": "Pbam", "property": "Mössbauer parameters", "of": {"nucleus": "99Ru"}, "method": {"name": "r²SCAN", "program": "dft", "known_error": "In our tests its isomer shifts missed 11 measured ones by 0.06 mm/s on average, of a range of 1.9."}, "notes": ["The parameters are for atoms at rest. Velocities are for the γ ray of 89.4 keV. The coupling is eQVzz, for the excited level's tabulated quadrupole moment Q of +231 mb (Stone, IAEA, INDC(NDS)-0833, 2021).", "The isomer shift is against Ru metal, from the density at the nucleus by a straight line that is fitted to the measured shifts of 11 sites. Four of those are complex ions, which we calculated in salts of our own choice. We haven't compared this nucleus's calculated couplings with measured ones.", "Spin–orbit coupling is left out, which can move the gradients at and beside Ta. In our tests it moved some heavy elements' by next to nothing, and Bi's in Bi₂Se₃ by over half."], "values": {"sites": {"Ru": {"isomer_shift_mm_per_s": 0.0, "quadrupole_coupling_mm_per_s": 0.58, "Vzz_1e21_V_per_m2": 7.54, "asymmetry": 0.07, "Vzz_axis": "along c"}}}, "structure": {"cell": {"a": 6.529, "b": 13.112, "c": 3.243}, "sites": [["Ta", "4g", 0.2391, 0.3788, 0], ["Nb", "2b", 0, 0, 0.5], ["Nb", "4g", 0.2482, 0.1234, 0], ["Nb", "4h", 0.0085, 0.7494, 0.5], ["Ru", "2d", 0, 0.5, 0.5]], "relaxed_in": "r²SCAN", "starting_structure": "a calculated one from the Open Quantum Materials Database"}, "ground_state": {"method": "r²SCAN", "program": "dft", "energy_above_hull_meV_per_atom": 10, "magnetic_order": "none"}, "notes_on_the_results": {"notes": ["By Löwdin's projections, Ru's d orbitals hold 7.28 electrons, and dxy + dx²−y² − (dxz + dyz)/2 − dz² is +0.04, with z along the axis of Vzz. These counts move charge from anions to cations, so they compare only between sites with like neighbours, and to about 0.03 electron. A positive imbalance makes Vzz more positive, but uneven p orbitals, which aren't counted, often outweigh it."]}, "run_times": {"this_property": ["r²SCAN single point with electric field gradients, 2 runs (16 atoms): 9 s (324 k-points) and 13 s (704 k-points) on 16 vCPUs (AMD EPYC).", "r²SCAN single point (16 atoms, 324 k-points): 18 s on 16 vCPUs (AMD EPYC).", "Together these used 11 vCPU-minutes."]}}